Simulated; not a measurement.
{"material": "amorphous SiO₂/largely crystalline HfO₂ with an oxide layer of 50% Mg and 50% Sr, at 10.9×10¹⁴ cations/cm²", "family": "thinner and thicker dipole layers between amorphous silica and largely crystalline hafnia", "design": {"dopant": "Mg", "codopant": "Sr", "share": 50, "cations": 12}, "added_cations_1e14_per_cm2": {"Mg": 5.44, "Sr": 5.44}, "method": "Learned potentials made this structure. NEP89 quenched the two films, and PET-MAD relaxed them, and then, with every mass set to 25 u, melted the middle of the stack at 5000 K, held it at 3200 K for 4.5 ps, cooled it to 1400 K in 9 ps and then to 100 K, and relaxed it. r²SCAN in our DFT code at 500 eV (PAW, Γ point, dipole correction) then relaxed it for up to 12 steps, towards 0.12 eV/Å. Atoms tagged 0 stayed where the potentials put them, and those tagged 2 moved as one body. The undoped stacks' and crystalline oxides' values were calculated beforehand in our DFT code, with the same PAW files. A threshold shift is the vacuum step of a blank, which is the same stack with a layer of HfO₂, less this stack's. The blank's layer has as many cations as this one. What HSE06 adds to the blank is taken from a blank with eight. No cell was tested for whether bonds still join the silica to the hafnia.", "check_against_measurements": {"summary": "At these doses this method failed its check, on La, Al and Y. With 4 cations their shifts from the blank were 0.165 V off (root mean square), where predicting no shift gives 0.166, and with 12 they were 0.37 V off, against 0.29. From the stack with no layer, which wasn't the check's zero, they were 0.05 and 0.20 V off. At both doses the three came out in the measured order, and differences between them were 0.04 and 0.31 V off, against 0.26 and 0.47 for predicting none. The measured values were interpolated or scaled from other doses. The other elements, and the gap, thickness and energy, are unchecked.", "properties": {}}, "limits": "There is no silicon channel, gate metal or fixed charge, and the layer was put at the interface by hand. The potentials have no explicit long-range electrostatics. PET-MAD's energies favour large dipoles more than r²SCAN's do, so it probably exaggerates differences between layers. The slab's free faces can set its gap. The melt's height is fixed by an assumed volume for each oxide, which the added thickness mostly repeats.", "zero_of_the_shifts": "The blank only adds HfO₂ to HfO₂, which should shift nothing, yet its vacuum step lies 0.41 ± 0.05 V from that of the stack with no layer, for an unknown cause. So the zero of these shifts is unsure by about that much, and those from the blank were mostly more negative than the measured ones.", "cells": 128, "threshold_shift_V": {"mean": -1.234, "standard_error": 0.091}, "added_thickness_angstrom": {"mean": 3.021, "standard_error": 0.022}, "slab_gap_r2SCAN_plus_HSE06_opening_eV": {"mean": 4.651, "standard_error": 0.06}, "energy_per_cation_from_crystalline_oxide_eV": {"mean": -0.478, "standard_error": 0.021}, "single_cells_shifts_V": [-1.71, 0.49, -0.86, 2.24, -0.26, -0.97, -1.68, -0.58, -3.01, 0.26, -1.78, -1.62, -0.61, 0.55, -1.16, -2.21, -1.18, -2.08, -1.22, -0.91, -1.06, -0.11, -1.93, -0.34, -0.97, -1.54, -1.65, 0.14, -0.72, -2.14, -0.89, -0.95, -1.69, -1.0, -3.31, -1.79, -1.83, -2.06, -1.45, -1.96, -0.26, -2.79, -1.92, -2.42, 0.92, -0.94, -0.15, -1.26, -1.54, -0.79, -1.35, -1.04, -1.09, -1.93, -1.06, -2.06, 0.41, 0.94, -2.73, -1.63, -0.09, -1.95, -1.73, -2.49, -1.39, -3.03, -2.86, -2.75, -0.07, 0.75, -0.88, -1.66, -1.87, -0.96, -1.48, -2.18, -2.44, -2.1, -0.92, -2.95, -0.79, -1.15, 0.1, -4.05, -1.16, -0.46, 0.51, -0.74, -0.03, 0.32, -2.73, -0.42, -0.45, -1.42, -0.92, -1.85, -1.44, 0.21, -2.37, -3.14, -2.77, -0.76, -1.64, -0.93, -2.03, -2.97, -1.05, -1.08, -2.05, -1.04, -0.46, -0.96, -1.76, -0.35, -1.81, -1.92, -0.79, -1.44, 0.88, -0.49, -1.44, -1.08, -0.7, 0.16, -1.03, -1.7, -1.8, -1.75], "report": "Means over 128 cells, each ± its standard error. Learned potentials melted, quenched and relaxed them, and r²SCAN relaxed their middles further.\nThreshold shift from the blank: −1.23 ± 0.09 V. Single cells scatter by 1.03 V, with quartiles of −1.89, −1.17 and −0.72 V.\nThat is a dipole of −0.30 ± 0.02 D for each added cation, counted positive where the hafnia's side is positive.\nFrom the stack with no layer, the shift would be −0.82 ± 0.10 V. At this dose that zero came nearer the measurements, on the three elements that were compared.\nFormal ionic charges on the same atoms, with no electronic screening, would give −1.29 ± 0.36 V from the blank.\nIn 4 of the cells, HSE06 at fixed atoms moves the shift by +0.02 ± 0.01 V. That isn't included.\nMeasured with Mg alone, in other stacks: −0.2 V (Ritzenthaler et al., ICICDT 2015) and −0.5 V (Sato et al., VLSI Symposium 2008), both at unknown doses.\nMeasured with Sr alone, in other stacks: the most negative of five caps of unknown dose (Kirsch et al., Applied Physics Letters, 2008), whose shifts were 0.25 to 0.6 V in size (Sivasubramani et al., VLSI Symposium 2007).\nMg: effective coordination number 4.2, with Mg–O bonds of 2.01 Å. Of its oxygens, 54% also bind Si and 50% Hf. Its depths have a standard deviation of 2.5 Å.\nSr: effective coordination number 5.3, with Sr–O bonds of 2.54 Å. Of its oxygens, 57% also bind Si and 50% Hf. Its depths have a standard deviation of 2.4 Å.\nAgainst the stack with no layer, Si–O–Si bridges change by −3.8 ± 0.2 a cell, and oxygens on just one Si by +7.8 ± 0.4. Against the blank, whose HfO₂ itself opens about two bridges, they change by −1.5 ± 0.2 and +3.0 ± 0.4.\nThickness added to the stack with no layer: +3.02 ± 0.02 Å. The melt was held 3.06 Å taller, by an assumed 28.1 Å³ for each added cation with its oxygen, so this thickness mostly repeats an input.\nGap of the whole slab: 4.65 ± 0.06 eV, against 5.10 in the blank. It is r²SCAN's mean of 3.65 eV, plus the 1.00 eV that HSE06 adds in 4 of the cells.\nIn r²SCAN the highest filled state lies 94% on O, with 26% in the two unmelted outer layers. In r²SCAN the lowest empty state lies 57% on O, 22% on Hf, 12% on Si, 5% on Sr, with 51% in the two unmelted outer layers. A state's shares are as our DFT code divides it among the atoms, and another division would give other shares.\nEnergy to take in a cation from MgO (space group 225, relaxed in r²SCAN in VASP) and SrO (space group 225, relaxed in r²SCAN in VASP): −0.48 ± 0.02 eV. It includes what the fast quench leaves in the glass.\nThe blank's layer has as many cations as this one. What HSE06 adds to the blank is taken from a blank with eight. No cell was tested for whether bonds still join the silica to the hafnia.\nr²SCAN's root mean square force on the melted atoms was 0.26 eV/Å before it relaxed them. The largest force left in a cell has a median of 0.10 eV/Å, and is at most 1.04.", "run_times": ["melt and quench of 2 cells with the learned potential PET-MAD, 64 runs (168 atoms): 3,238 to 5,884 s each on 4 vCPUs (AMD EPYC, Intel Xeon).", "r²SCAN relaxation in our DFT code, 128 runs (168 atoms): 125 to 979 s each on 16 vCPUs (AMD EPYC, Intel Xeon).", "HSE06 single point in our DFT code, 4 runs (168 atoms): 448 to 914 s each on 16 vCPUs (AMD EPYC, Intel Xeon)."]}